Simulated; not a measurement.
{"formula": "HgS2O6F2", "space_group": "P-3", "property": "band gap", "method": {"name": "HSE06, without phonons or spin–orbit coupling, but for the values that name the coupling", "program": "dft", "known_error": "In our tests on crystals other than halides to which it gave 4 to 6 eV, HSE06 missed 14 measured band gaps by 0.4 eV on average, nearly always too narrow, and 28 edges of absorption by as much, either way."}, "notes": ["The change that spin–orbit coupling makes to the gap is from HSE06 made self-consistent with it."], "values": {"band_gap_eV": 4.82, "gap_type": "indirect", "valence_top_at": "M", "conduction_bottom_at": "Γ", "least_direct_gap_eV": 5.46, "least_direct_gap_at": "M", "band_gap_with_spin_orbit_eV": 4.78, "least_direct_gap_with_spin_orbit_eV": 5.42}, "structure": {"cell": {"a": 5.114, "c": 7.044}, "sites": [["Hg", "1a", 0, 0, 0], ["S", "2d", "1/3", "2/3", 0.244], ["O", "6g", 0.054, 0.3947, 0.1954], ["F", "2d", "1/3", "2/3", 0.4654]], "relaxed_in": "r²SCAN+rVV10", "starting_structure": "a calculated one from the Alexandria database"}, "ground_state": {"method": "r²SCAN+rVV10", "program": "dft", "energy_above_hull_meV_per_atom": 0, "band_gap_eV": 3.52, "band_gap_with_spin_orbit_eV": 3.48, "magnetic_order": "none"}, "run_times": {"this_property": ["HSE06 single point with band energies, 2 runs (11 atoms): 7 s (24 k-points, bands at 1 k-point) and 9 s (36 k-points, bands at 2 k-points) on 16 vCPUs (AMD EPYC).", "HSE06+SOC single point with band energies (11 atoms, 24 k-points, bands at 1 k-point): 42 s on 16 vCPUs (AMD EPYC).", "Together these used 15 vCPU-minutes."]}}